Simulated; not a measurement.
{"formula": "Cd2(CN2)F2", "space_group": "C2/m", "property": "spin–orbit splittings at the band edges", "method": {"name": "r²SCAN with spin–orbit coupling", "program": "dft", "known_error": "In our tests on 11 semiconductors with no atom heavier than tellurium, r²SCAN's split-off energies were typically 5% under the measured ones (in Carrier and Wei, arXiv:cond-mat/0403409), while its gaps are usually too narrow, and its spin splittings have had only one test against measurement (Sakano et al., arXiv:1205.3005)."}, "notes": ["The bands, and so the gap, were made self-consistent with spin–orbit coupling, with no atom moved.", "The crystal has an inversion, which with time reversal keeps every level twofold, so no band's spins are split.", "Coordinates of k are in the reciprocal axes of the conventional cell.", "The remaining notes are on the crystal's structure and ground state.", "The gap in r²SCAN is typically 20 to 30% too narrow, by our tests."], "structure": {"cell": {"a": 9.659, "b": 3.542, "c": 5.94, "beta": 87.67}, "sites": [["Cd", "4i", 0.2824, 0, 0.7515], ["C", "2a", 0, 0, 0], ["N", "4i", 0.1187, 0, 0.0654], ["F", "4i", 0.3432, 0, 0.3874]], "relaxed_in": "r²SCAN", "starting_structure": "a calculated one from the Alexandria database"}, "values": {"r²SCAN_gap_without_the_coupling_eV": 2.53, "r²SCAN_gap_with_the_coupling_eV": 2.53, "valence_top_at": "zone-boundary point k = (1, 0, 0.5)", "conduction_bottom_at": "Γ", "valence_spin_splitting_meV": 0, "valence_spin_splitting_coefficient_α_eV_Å": 0, "conduction_spin_splitting_meV": 0, "conduction_spin_splitting_coefficient_α_eV_Å": 0}, "ground_state": {"method": "r²SCAN", "program": "dft", "energy_above_hull_meV_per_atom": 36, "magnetic_order": "none"}, "notes_on_the_results": {"notes": ["Without the coupling, neither edge is a threefold level that lies clear of the other bands, so no split-off energy is given."]}, "run_times": {"this_property": ["r²SCAN+SOC single point with band energies (7 atoms, 96 k-points, with a search for the band edges over many further k-points): 5 s on 16 vCPUs (Intel Xeon)."]}}